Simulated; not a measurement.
{"material": "amorphous Si₉₂Mg₈ oxide", "family": "silicate, aluminate and oxynitride glasses", "design": {"Al": 0, "Mg": 8, "Sr": 0, "La": 0, "Y": 0, "Sc": 0, "Ta": 0, "Ti": 0, "nitrogen": 0}, "nominal_atomic_percent": {"Si": 31.51, "Mg": 2.74, "O": 65.75}, "method": "A learned potential (a NEP fitted to r²SCAN) cooled 16 melts of about 400 atoms from 4152 K at 7 K/ps in LAMMPS. Anions were kept from pairing in the melts, and any percentage of N in the name is of the anions. The densities and neighbours are the potential's, at 300 K, over the 16 that stayed amorphous. The mean coordination counts the anions around a cation, which lie within 2.7 Å of Mg and 2.1 Å of Si. The neighbours are counted in the same way. The rest are means over small cells, which the potential quenched faster. r²SCAN in the DFT code relaxed the atoms without spin, in a cell whose volume the potential had set, and HSE06 was run on the result. A gap lies between a cell's highest filled and lowest empty levels at Γ, so tail and defect states count. The formation energy is from the elements' crystals and O₂ and N₂ molecules, with no correction. The quench is many orders of magnitude faster than any real melt's, and the glass has no hydrogen or pores, so a deposited film may be denser or lighter. This composition may crystallise or unmix when it is really melted.", "check_against_measurements": {"summary": "This method's density was compared with 56 measurements on bulk silicate, aluminate and oxynitride glasses, of which 23 were new after the potential's last refit. It was 4% low on average and 11% low at worst, in the only glass with Ta, and a change between two glasses was off by 3.7% (root mean square). Only one glass had Ti, and every one with nitrogen also had Mg, Sr, Sc, Y or La. The number density is the same quantity over the known mean mass, so it has the same errors. No deposited film was compared, and nor was any gap, formation energy or coordination number.", "properties": {"density": {"bar": "met", "least_change_taken_as_resolved": "8%"}, "number density": {"bar": "met", "least_change_taken_as_resolved": "8%"}}}, "density_g_per_cm3": {"mean": 2.236, "standard_error": 0.009}, "atoms_per_nm3": {"mean": 67.197, "standard_error": 0.265}, "mean_coordination": {"mean": 4.031, "standard_error": 0.005}, "formation_energy_ev_per_atom": {"mean": -2.905, "standard_error": 0.008}, "r2scan_gap_ev": {"mean": 4.76, "standard_error": 0.134}, "hse06_gap_ev": {"mean": 5.85, "standard_error": 0.134}, "each_glass_density_g_per_cm3": [2.233, 2.247, 2.229, 2.246, 2.183, 2.22, 2.276, 2.282, 2.25, 2.219, 2.258, 2.23, 2.257, 2.287, 2.191, 2.162], "neighbours": {"Mg": {"O": {"number": 4.358, "distance_angstrom": 2.077}}, "Si": {"O": {"number": 4.002, "distance_angstrom": 1.625}}}, "small_cells": {"asked": 6, "relaxed": 6, "with_hse06": 6, "whose_relaxation_ended_early": 0, "with_crystalline_order": 0}, "run_times": ["a learned potential's quench at 7 K/ps in LAMMPS, 4 melts to a run, 4 runs (400 atoms): 4,184 to 5,241 s each on 4 vCPUs (AMD EPYC).", "a learned potential's quench of 6 small cells in LAMMPS (79 atoms): 211 s on 4 vCPUs (AMD EPYC).", "r²SCAN relaxation, 6 runs (79 to 81 atoms): 16 to 62 s each on 16 vCPUs (AMD EPYC).", "r²SCAN single point, 6 runs (79 to 81 atoms): 5 to 10 s each on 16 vCPUs (AMD EPYC, Intel Xeon).", "HSE06 single point, 6 runs (79 to 81 atoms): 14 to 28 s each on 16 vCPUs (AMD EPYC)."]}